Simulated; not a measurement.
{"formula": "YAgMgF6", "space_group": "P4_2nm", "property": "effective masses", "method": {"name": "r²SCAN without spin–orbit coupling or phonons, as the bare bands' conductivity masses, averaged over each edge's carriers at 300 K", "program": "The DFT code and BoltzTraP2 26.3.1", "known_error": "We have no test on bands as narrow as its holes', whose masses depend strongly on the functional, and whose real carriers often hop as small polarons, while in our tests the electrons' masses of 12 semiconductors were 8% off HSE06's."}, "notes": ["A carrier's mass is the harmonic mean over directions.", "The distance to the next band is the least at one k-point, among the states within 0.1 eV of the edge.", "Spin–orbit coupling splits a degenerate valence top, and can make the holes' density-of-states mass lighter.", "Values are capped at 50 mₑ. A heavier mass is only rough, and the interpolation's noise can make it far too light.", "The remaining notes are on the crystal's structure and ground state.", "r²SCAN puts Cu's and Ag's filled d levels too high, so such a compound's gap is typically 1 to 2 eV too narrow, and can close."], "structure": {"cell": {"a": 5.111, "c": 10.054}, "sites": [["Ag", "2a", 0, 0, 0], ["Y", "2a", 0, 0, 0.3283], ["Mg", "2a", 0, 0, 0.6669], ["F", "4c", 0.1736, 0.1736, 0.5092], ["F", "4c", 0.2011, 0.2011, 0.8031], ["F", "4c", 0.2267, 0.2267, 0.1856]], "relaxed_in": "r²SCAN", "starting_structure": "a calculated one from the Alexandria database"}, "values": {"electron_mass_mₑ": 0.62, "electron_masses_by_direction_mₑ": {"in the ab plane": 0.62, "along c": 0.6}, "electron_density_of_states_mass_mₑ": 0.61, "effective_density_of_conduction_states_at_300_K_per_cm3": 1.2e+19, "conduction_bottom_at": "Γ", "distance_to_the_next_conduction_band_eV": 1.11, "hole_mass_mₑ": 5.0, "hole_masses_by_direction_mₑ": {"in the ab plane": 3.3, "along c": "over 50"}, "hole_density_of_states_mass_mₑ": 22, "effective_density_of_valence_states_at_300_K_per_cm3": 2.6e+21, "valence_top_at": "R", "distance_to_the_next_valence_band_eV": 0.0}, "ground_state": {"method": "r²SCAN", "program": "dft", "energy_above_hull_meV_per_atom": 92, "magnetic_order": "none"}, "notes_on_the_results": {"notes": ["Holes, whose edge lies at R: 3.34 mₑ in the ab plane and 610 along c, with a harmonic mean of 4.99. Their density-of-states mass, with all bands and valleys, is 22.2 mₑ. Two bands meet at the edge."]}, "run_times": {"this_property": ["r²SCAN single point with band energies, 2 runs (18 atoms, 75 k-points): 11 s (bands at 1 k-point) and 21 s (bands at 30 k-points) on 4 vCPUs (AMD EPYC).", "r²SCAN single point with band energies, 4 runs (18 atoms, 75 k-points): from 14 s (bands at 170 k-points) to 28 s (bands at 320 k-points) on 16 vCPUs (AMD EPYC), summing to 92 s.", "BoltzTraP2, band interpolation and Boltzmann transport (18 atoms, 5 bands, 407 irreducible k-points): 4 s on 4 vCPUs (Intel Xeon).", "Together these used 27 vCPU-minutes."]}}